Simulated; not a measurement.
{"material": "amorphous Si₅₃Ca₄₇ oxynitride with 37% N", "nominal_atomic_percent": {"Ca": 20.51, "N": 20.85, "O": 35.5, "Si": 23.13}, "how_its_cells_were_made": "The learned potential PET-MAD-S 1.6 cooled 6 melts of about 97 atoms (starting temperature 3800 to 4200 K) at 84 to 93 K/ps, with its pressure corrected to DFT's, to 45% of their starting temperature, and then to 300 K in a few ps. VASP, in r²SCAN+rVV10 without spin, then relaxed each glass's atoms and volume at 0 K. Springs kept the hot anions from pairing. So fast a quench leaves more disorder than a real glass has, and the composition may really crystallise or unmix.", "cells": 6, "density": {"method": "The volume that VASP's r²SCAN+rVV10 gave after the learned potential's quench.", "known_error": "It was 4% from the measured density (root mean square) in 45 oxide glasses and dense films.", "g_per_cm3": 2.95}, "thermal_conductivity": {"method": "Calculated by the harmonic theory of Allen and Feldman, in r²SCAN+rVV10 without spin, by our plane-wave PAW DFT code. That relaxed each cell's atoms again at its volume, to 0.003 eV/Å, and found its force constants by perturbation theory, at 500 eV and Γ. They were interpolated to 4×4×4 wavevectors, with the long-ranged forces of the Born charges. A mode's diffusivity sums its couplings to the others by the heat flux, and we gave that sum's delta function a Gaussian's standard deviation of 1.3 to 1.4 meV, which is four spacings of the lower half of the modes. The modes have Bose–Einstein statistics, and the structure is frozen at every temperature. Anharmonicity, the long free paths of sound waves, any electrons' heat and a film's interfaces are left out.", "known_error": "It usually reads low, and it failed its check on films. For about 55 bulk oxide glasses at room temperature, it gave a median 0.8 of the measured value, and 0.65 to 1.1 for eight in ten. About a quarter of those were measured as diffusivities, which we multiplied by our own heat capacities. For 19 oxide and nitride films the median was 0.8 too, but that range was 0.5 to 1.6, and it predicted the changes between one laboratory's films no better than assuming none. In–Zn and In–Ga–Zn oxides read 0.45 to 0.75, and no oxide of Hf or Zr could be checked. Other temperatures are nearly unchecked, and the cold values can be much lower still, as Si₃N₄'s was at 100 K.", "numerical_tests": "In tests on three to fourteen oxide cells each, other k-points, a higher cutoff or HSE06 moved the value at 300 K by under 2%. Twice the atoms moved Al₂O₃'s by 2%, and SiO₂'s by −1 ± 8%. VASP's force constants, with our own sum, agreed within 3% in two cells.", "cautions": ["Some of these results are doubtful; see the notes after them."], "at_300_k_w_per_m_k": 0.922, "its_standard_error_over_the_cells": 0.02, "by_cell_at_300_k_w_per_m_k": {"1": 0.912, "2": 0.913, "3": 0.907, "4": 0.945, "5": 0.873, "6": 0.984}, "thermal_diffusivity_at_300_k_mm2_per_s": 0.438, "by_temperature_w_per_m_k": {"100 K": 0.476, "150 K": 0.659, "200 K": 0.78, "250 K": 0.863, "300 K": 0.922, "400 K": 1.0, "500 K": 1.05, "600 K": 1.07}, "notes_on_the_results": {"cautions": ["In cell 6, the Bragg reflections are near or over our limit for a glass, so there may be some crystalline order."]}}, "minimum_thermal_conductivity": {"method": "Cahill and Pohl's formula, for comparison, with the speeds of sound from Voigt's averages of VASP's r²SCAN+rVV10 elastic constants. For those a learned potential proposed how the ions follow a strain.", "known_error": "For about 75 oxides and nitrides, the value at 300 K was a median 1.0 times the measured one, and 0.7 to 1.6 for eight in ten. Such cells' Young's moduli average about a fifth under the measured ones, so the speeds are probably a tenth low.", "longitudinal_and_transverse_speeds_km_per_s": [6.93, 3.8], "at_300_k_w_per_m_k": 1.2, "at_high_temperature_w_per_m_k": 1.5}, "thermodynamics": {"method": "Our harmonic sums over the same r²SCAN+rVV10 modes of our DFT code, at constant volume.", "known_error": "They weren't checked against measurements. They leave out anharmonicity, expansion, the glass transition and the configurational entropy.", "heat_capacity_j_per_g_k": {"100 K": 0.267, "150 K": 0.419, "200 K": 0.54, "250 K": 0.636, "300 K": 0.713, "400 K": 0.822, "500 K": 0.892, "600 K": 0.937}, "vibrational_entropy_at_300_k_j_per_k_and_mole_of_atoms": 16.1, "zero_point_energy_mev_per_atom": 87.3}, "vibrations": {"method": "Our sums over the same harmonic r²SCAN+rVV10 modes and Allen–Feldman diffusivities of our DFT code, with the cells pooled. A participation ratio is 1 where all atoms share a mode's energy equally.", "known_error": "They weren't checked against measurements. In four cells of various glasses, VASP's wavenumbers agreed within about 5 cm⁻¹ (root mean square). So small a cell describes the lowest band poorly, and overstates a localised mode's participation ratio.", "columns": ["per cent of the modes", "their mean diffusivity in mm²/s", "per cent of the conductivity at 300 K", "their mean participation ratio at Γ", "per cent of the infrared intensity at Γ, by the Born charges of every cell"], "by_wavenumber_per_cm": {"0 to 100": [5.2, 0.889, 15.6, 0.26, 1.0], "100 to 200": [15.7, 0.625, 32.0, 0.35, 4.0], "200 to 300": [16.3, 0.478, 23.9, 0.4, 7.2], "300 to 400": [13.5, 0.332, 12.3, 0.43, 7.5], "400 to 500": [11.6, 0.295, 8.0, 0.4, 10.0], "500 to 600": [8.3, 0.229, 3.8, 0.33, 5.8], "600 to 700": [4.6, 0.133, 1.0, 0.21, 4.1], "700 to 800": [5.1, 0.132, 0.9, 0.19, 10.1], "800 to 900": [6.7, 0.14, 0.9, 0.15, 18.4], "900 to 1000": [7.2, 0.192, 1.0, 0.17, 18.2], "1000 to 1100": [4.4, 0.193, 0.5, 0.11, 9.0], "1100 to 1200": [1.4, 0.113, 0.1, 0.04, 3.8], "1200 to 1300": [0.2, 0.064, 0.0, 0.02, 0.8]}}, "dielectric_response": {"method": "Perturbation theory in r²SCAN+rVV10 by our DFT code, on a shifted 2×2×2 mesh, with the ions' part from the harmonic modes at Γ. One soft mode can dominate that part in a cell, so these are medians over every cell.", "known_error": "These weren't themselves checked against measurements. In 356 oxide cells both constants were a median 2% above those of a method in VASP, whose static constant erred by about 25% against measured oxides. That one was 1.6 to 1.8 times too high for five of nine films with much La or Zr, and only 0.4 to 0.6 of the four highest measured constants, those of Nb₂O₅, SrTa₂O₆, LaLuO₃ and a bismuth borate.", "electronic_dielectric_constant": 3.27, "static_dielectric_constant": 11.0, "mean_born_charges_e": {"Ca": 2.39, "N": -2.31, "O": -1.97, "Si": 2.99}}, "run_times": ["r²SCAN+rVV10 relaxation, perturbation theory with a field and Allen–Feldman sums in our DFT code, 6 runs (96 to 103 atoms): 320 to 458 s each on 16 vCPUs (AMD EPYC)."]}